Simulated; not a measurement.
{"formula": "BaYb2CuO5", "space_group": "Pnma", "property": "orbital make-up of the electronic states", "method": {"name": "r²SCAN+U (U = 3 eV on Cu), with Löwdin's projections of the states", "program": "our DFT code", "known_error": "In our tests on eleven compounds of Cr to Ni, VASP's U, which acts on other orbitals than our DFT code's, gave the d states 1 to 9 points more of the valence edge, in one made the lowest empty state another band's, and moved the d states' centre up by up to 0.4 eV and the anion's p down by up to 0.6 in the five where those were compared, while another choice of orbitals often changes a share by 10 to 60% of itself."}, "notes": ["Our DFT code projects the states on free atoms' orbitals, made orthogonal by Löwdin's method, and our own script averages over energy, so counts and shares are approximate.", "A shell's centre is the mean energy of the middle 80% of its filled states, over all its element's atoms, and its marks are the means around their 10% and 90% points. Its count includes its share of the bonds, so a formally empty shell has one too.", "What a shell has below the lowest energy that is counted, as in the 2s bands of N, O and F, is left out, so its count can be short.", "Energies are from the valence-band top, and states are counted down to −12 eV, or −17 for Ba 5p. A shell may have gaps between its marks, so its centre is a mean and needn't be a level. Weight in a distant band can pull a mark far out, and the centre too.", "The U lowers the filled states of the shell that it acts on and raises the empty ones, so these figures depend on its size.", "The shares of the highest filled and the lowest empty state are means over any states that are degenerate with them. Those within 0.3 eV can differ, since a flatter band nearby can outweigh that state.", "The rest of the states lies in shells that aren't named, such as most elements' outer s, or in no orbital, as between the atoms. Most metals' empty p shells aren't projected on, so their neighbours' counts and shares take in part of that weight.", "The empty d shell of Ba is projected on for the shares, and not for the counts.", "The d shells of Ba and Yb are wide enough to take in part of the neighbours' states, so their weight in the filled states can be too high.", "These states are calculated without spin–orbit coupling, which would split Ba 5p and Yb 4f.", "The remaining notes are on the crystal's structure and ground state.", "r²SCAN binds trivalent Yb too weakly, by about 0.6 eV for each Yb atom beyond its usual error, and divalent YbCl₂ by 0.4, in our tests against measurement. It also puts Yb's filled 4f levels too high, which narrows the gap of a compound of divalent Yb or closes it.", "Beside the open 4f shell of trivalent Ce, Eu or Yb, the gap in r²SCAN+U usually opens at the 4f levels, and was 4 to 8 times too narrow in our tests on five oxides.", "r²SCAN+U can choose the wrong magnetic order, or give one to a crystal that really has none."], "caution": "The crystal's structure or ground state is in some doubt; see the notes after the results.", "values": {"filled_shells": {"Ba 5p": {"electrons_per_atom": 5.9, "centre_eV": -11.19, "lower_mark_eV": -11.5, "upper_mark_eV": -9.9}, "Yb 5d": {"electrons_per_atom": 1.3, "centre_eV": -3.13, "lower_mark_eV": -6.0, "upper_mark_eV": -1.3}, "Yb 4f": {"electrons_per_atom": 13.1, "centre_eV": -1.48, "lower_mark_eV": -2.5, "upper_mark_eV": -0.5}, "Cu 3d": {"electrons_per_atom": 9.2, "centre_eV": -3.77, "lower_mark_eV": -5.4, "upper_mark_eV": -1.4}, "O 2p": {"electrons_per_atom": 5.1, "centre_eV": -2.32, "lower_mark_eV": -4.5, "upper_mark_eV": -0.6}}, "shares_within_0.3_eV_of_the_valence_band_top_percent": {"O 2p": 47, "Yb 4f": 42, "Cu 3d": 7, "Yb 5d": 1, "the rest": 2}, "shares_within_0.3_eV_of_the_conduction_band_bottom_percent": {"Yb 4f": 89, "O 2p": 8, "Cu 3d": 1, "Yb 5d": 1, "the rest": 1}, "shares_of_the_highest_filled_state_percent": {"O 2p": 51, "Yb 4f": 38, "Cu 3d": 7, "Yb 5d": 1, "the rest": 2}, "shares_of_the_lowest_empty_state_percent": {"Yb 4f": 90, "O 2p": 6, "Cu 3d": 2, "the rest": 1}}, "structure": {"cell": {"a": 12.041, "b": 5.602, "c": 7.069}, "sites": [["Ba", "4c", 0.0961, 0.25, 0.0703], ["Yb", "4c", 0.2126, 0.25, 0.6165], ["Yb", "4c", 0.4263, 0.25, 0.8971], ["Cu", "4c", 0.34, 0.25, 0.2852], ["O", "4c", 0.3992, 0.25, 0.5844], ["O", "8d", 0.0679, 0.5049, 0.6626], ["O", "8d", 0.228, 0.0026, 0.359]], "relaxed_in": "r²SCAN+U (U = 3 eV on Cu)", "starting_structure": "a measured one from the Crystallography Open Database"}, "ground_state": {"method": "r²SCAN+U", "program": "our DFT code", "energy_above_hull_meV_per_atom": 0, "magnetic_order": "antiferromagnetic"}, "notes_on_the_results": {"notes": ["The highest energy at which Ba 5p holds most of the states is −10.82 eV, and the next band begins 4.85 eV above that.", "The remaining notes are on the crystal's structure and ground state.", "One compound that might be among its lowest competing phases, Ba₄YbCu₃O₉ (from the Materials Project, space group Pm-3n, with 34 atoms in its primitive cell), went uncalculated, so the energy above the hull may be too low.", "The electrons with a U may settle in several states, and this is the lowest that a search found in this cell."]}, "run_times": {"this_property": ["Our DFT code, r²SCAN+U single point with density of states, 2 runs (72 atoms, 48 k-points, 245-point k-mesh for the density of states, spin-polarised): 36 to 48 min each on 32 vCPUs (Intel Xeon).", "Of these, the runs added for the analysis of the shells (methods run: r²SCAN+U) used 25 vCPU-hours.", "Of these, the runs added for the analysis of the band edges (methods run: r²SCAN+U) used 19 vCPU-hours.", "A calculation may also rest on runs that weren't added for it."]}}